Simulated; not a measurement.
{"formula": "ZrNi2Zn", "space_group": "P6_3/mmc", "property": "optical response and colour of a metal", "method": {"name": "r²SCAN", "program": "dft", "known_error": "In our tests on 21 metals, its reflectance near 633 nm missed the measured one by 4 percentage points in the median, but by 19 to 28 in copper, TiN and AuAl₂, and in an earlier test by 38 in VN."}, "notes": ["The spectrum is that of independent particles, without local fields or spin–orbit coupling. The free electrons' damping isn't calculated, but taken as 0.1 eV. The transitions between bands are smeared by 0.1 eV, and their lifetimes, which would smooth peaks and dips, are left out.", "A reflectance is a flat surface's at normal incidence, and the colour is that of its mirror reflection in daylight. They and ε are means over polarisations. The film is free-standing and has that mean ε, and the sunlight is AM1.5G. The sphere is far smaller than the wavelength, and a value for a range is a mean over photon energy.", "The lowest plasmon is taken as the first energy at which ε₁ rises through zero with an ε₂ under 2, or under 5 if that zero is sharp. The strongest peak of energy loss can lie far higher. Over 8 eV ε₁ often grazes zero, so the plasmon can be many eV wide, and another zero could have counted. Its energy hasn't been tested against measurement."], "caution": "The crystal's structure or ground state is in some doubt; see the notes after the results.", "structure": {"cell": {"a": 4.065, "c": 7.974}, "sites": [["Zr", "2c", "1/3", "2/3", 0.25], ["Ni", "4f", "1/3", "2/3", 0.5858], ["Zn", "2a", 0, 0, 0]], "relaxed_in": "r²SCAN", "starting_structure": "a guess, made by putting other elements into another crystal's structure, and relaxing or resizing it with learned potentials"}, "values": {"unscreened_plasma_energy_of_free_electrons_eV": 4.5, "polarisation_of_plasmon_and_onset": "none, as they are those of the mean ε", "lowest_plasmon_eV": 14.39, "interband_onset_eV": null, "reflectance_percent": {"450 nm": 47, "550 nm": 49, "633 nm": 55, "650 nm": 56}, "permittivity_at_633_nm": {"ε1": -3.4, "ε2": 17}, "interband_ε2": {"0.5 eV": 76, "0.75 eV": 49, "1 eV": 23, "1.25 eV": 23, "1.5 eV": 25, "2 eV": 16, "3 eV": 13, "5 eV": 8.8}, "plasmonic_quality_−ε1/ε2_at_633_nm": 0.2, "colour_CIELAB": {"L*": 76, "a*": 4, "b*": 3, "C*": 5}, "sunlight_absorbed_by_an_opaque_piece_percent": 41, "daylight_through_a_10_nm_film_percent": 30, "width_of_hyperbolic_range_eV": 0.0, "absorption_of_a_small_sphere_in_water_um2_per_um3": {"400 to 700 nm": 17, "700 to 1350 nm": 5.7}, "mean_interband_ε2_from_800_to_2500_nm": 35}, "ground_state": {"method": "r²SCAN", "program": "dft", "energy_above_hull_meV_per_atom": 0, "magnetic_order": "none"}, "notes_on_the_results": {"notes": ["The mean ε₁ first rises through zero at 2.33 eV, but with an ε₂ of 14 that is too damped to count as a plasmon. The lowest zero that is sharp, or has little loss, is the plasmon at 14.39 eV.", "The mean ε₂ of the transitions between bands is already over 1 at 0.3 eV, the lowest energy that is looked at, so no onset is given. A clear window, in which it stays under 1 just above the plasmon, is looked for only where the plasmon lies under 5 eV.", "The absorption of a small sphere of it in water has no strong, clear peak between 0.5 and 5 eV, but rises to 61 μm² per μm³ by 5 eV. The sphere's plasmon needs ε₁ near −3.5 and a small ε₂.", "From 2.92 eV to 3.40 eV, ε₁ is negative for one polarisation and positive for another, and that is the widest of several such stretches. But to count as hyperbolic it has to be larger in size than ε₂ in both, and no such range is 0.05 eV wide. Within that stretch it comes nearest at 3.08 eV, where ε is −0.90 + 14i across c and 5.3 + 12i along c.", "The remaining notes are on the crystal's structure and ground state.", "Learned potentials relaxed some other structures of this formula and put them higher, and DFT didn't calculate them, so one may still be lower."]}, "run_times": {"this_property": ["r²SCAN single point with independent-particle optics (8 atoms, 726 k-points, 128 bands, k·p interpolation between the k-points): 72 s on 4 vCPUs (AMD EPYC)."]}}